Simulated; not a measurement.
{"formula": "CsK2OsO4", "space_group": "I-4m2", "property": "magnetic ground state among collinear orders", "method": {"name": "r²SCAN", "program": "dft", "known_error": "On insulators without a U in our tests, it told rightly whether a magnet has a net moment or is an antiferromagnet in 124 of 135, missed measured ordered moments by 0.4 μB on average, and gave an order to 9 of 22 that really have none. Its competing phases and elements may have used any of our builds. Put on one zero, their energies agreed within 0.13 meV per atom in nine of ten, but about one magnetic run in fifty ended in another state."}, "notes": ["The moments are spins alone, and a site's is that within a sphere whose radius is about 0.4 of its atom's shortest bond. That holds only a third to three quarters of a 4d or 5d ion's spin.", "The values with spin–orbit coupling rest on a further run, with no atom moved and the spins started along c. All the others leave it out.", "The magnetic orders were compared without spin–orbit coupling, which is strong on Os, and can change which is lowest."], "caution": "Some of these results are doubtful; see the notes after them.", "values": {"magnetic_order": "antiferromagnetic", "kind_of_order_is_decided_in_this_method": false, "net_moment_μB_per_formula_unit": 0.0, "site_moments_μB": {"Os": [0.33, -0.33], "O": [0.21, -0.21, 0.03, -0.03]}, "with_spin_orbit": {"sizes_of_spin_moments_μB": {"Os": 0.32, "O": {"from": 0.02, "to": 0.2}}}, "without_it_on_the_same_k_points": {"sizes_of_spin_moments_μB": {"Os": 0.33, "O": {"from": 0.03, "to": 0.21}}}, "list_of_orders_from_another_structure_or_filling": [{"order": "spins opposed in half of the Os–Os pairs at 5.95 Å and half at 6.44 Å", "energy_meV_per_magnetic_atom": -64}, {"order": "the ground state's order (spins opposed in half of the Os–Os pairs at 5.95 Å and all at 6.44 Å)", "energy_meV_per_magnetic_atom": -2.2}, {"order": "parallel spins", "energy_meV_per_magnetic_atom": 0}, {"order": "spins opposed in all of the Os–Os pairs at 5.95 Å and none at 6.44 Å", "energy_meV_per_magnetic_atom": 13.4}]}, "structure": {"cell": {"a": 6.433, "c": 7.703}, "sites": [["Cs", "2a", 0, 0, 0], ["K", "2b", 0, 0, 0.5], ["K", "2c", 0, 0.5, 0.25], ["Os", "2d", 0, 0.5, 0.75], ["O", "8h", 0.2979, 0.7979, 0.25]], "relaxed_in": "r²SCAN", "starting_structure": "a calculated one from the Alexandria database"}, "ground_state": {"method": "r²SCAN", "program": "dft", "energy_above_hull_meV_per_atom": 35}, "notes_on_the_results": {"notes": ["By their coarse meshes of k-points, the list's energies can be several meV off.", "The magnetic order is undecided, since the lowest states are too close to rank with confidence. One of them has a net moment of 1.0 μB per formula unit, and the values are for another. Spins are opposed in half of the Os–Os pairs at 5.96 Å and in all at 6.43 Å. The spins form alternating (110) layers, 4.5 Å apart.", "This is the lowest state found from seven collinear starts. The list's distances and energies, per Os, are from rougher runs with fewer k-points, on the structure to which parallel spins first relaxed. With the two compared states relaxed and with the full k-points, this state lies 0.6 meV per Os below parallel spins. The order that is lowest in the list ends 20 meV per Os above this one. The gap depends on the order: in r²SCAN and on the same k-points, another state, with a net moment of 1.0 μB per formula unit, has a gap that is 0.11 eV narrower. The list leaves out the state without moments, which lies at +202. In the list, the states at −2.2, 0 and +13.4 are metals.", "The starting structure's symmetry leaves electrons in a partly filled degenerate level, which this order's lower symmetry splits. Parallel spins weren't found with the same distortion, so the small difference between the two may hold more than a coupling of the spins.", "In its magnetic order, a distortion strains the crystal by up to 0.7% and shifts atoms by up to 0.03 Å, which is averaged out in the structure that is given. Before that averaging, Os has 4 O (2 at 1.80 and 2 at 1.88 Å).", "The list is from before parallel spins gained 102 meV per Os, so its differences hold much of that gain, and aren't couplings of the spins.", "Without a U, the gap in r²SCAN of a compound with moments on an open d shell can be several times too narrow."]}}